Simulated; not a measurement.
{"formula": "MgSn(BO3)2", "space_group": "R-3", "property": "point defect", "of": {"defect": "Li on Mg's site"}, "method": {"name": "DD-RSH-CAM supercell at one k-point, with the atoms held where r²SCAN left them after a search in PBEsol, and corrected for its size", "program": "VASP 6.6.1, with our DFT code for the band gap and the permittivities, and pydefect 0.10.1 for the correction", "known_error": "Four deep acceptors' levels were 0.4 to 1.2 eV deeper than measured."}, "notes": ["Charges from +3 to −1 were calculated, in a supercell of 110 atoms whose images lie 10.3 Å apart. There, at one mean-value k-point, away from Γ, VASP relaxed 17 defect structures with PBEsol, and then, with r²SCAN, the best at each charge that the defect held. A relaxation stops, often at its first step in the second functional, once it is predicted to gain under 4 meV more in the first or 8 meV in the second, and that gain is counted. One that runs out of steps may have up to 50 meV left. The size correction (after Kumagai and Oba) uses a static permittivity of 7.4 to 8.4 by axis.", "VASP then ran DD-RSH-CAM on three of the defect's structures and on the perfect cell, with the atoms held. Those are the states that were stable in r²SCAN or might become so, and the hybrid hasn't tested any other charge. The valence-band top is the perfect cell's highest level, moved by r²SCAN's step from its k-point to the true top, and the gap of 7.9 eV is DD-RSH-CAM's by our DFT code. These values leave out spin–orbit coupling, which hardly changes the ground state's gap. DD-RSH-CAM's share of exact exchange falls from 100% at short range to 32% at long range, which is the inverse of the crystal's electronic permittivity, and is half way between at 0.3 Å.", "Only the nearest neighbours are listed, so longer bonds may be left out.", "In our tests on nine oxides of Zn, Cd or main-group metals, DD-RSH-CAM's gap was always wider than the measured one, by 0.7 eV on average. So this gap may be too wide, and levels may lie nearer one edge or both than is given.", "The remaining notes are on the crystal's structure and ground state.", "The gap in r²SCAN is typically 20 to 30% too narrow, by our tests."], "caution": "Some of these results are doubtful; see the notes after them.", "structure": {"cell": {"a": 4.715, "c": 14.937}, "sites": [["Mg", "3a", 0, 0, 0], ["Sn", "3b", 0, 0, 0.5], ["B", "6c", 0, 0, 0.248], ["O", "18f", 0.0024, 0.2932, 0.2485]], "relaxed_in": "r²SCAN", "starting_structure": "a calculated one from the Materials Project"}, "values": {"host_band_gap_eV": 7.85, "stable_charges": [0, -1], "further_charges_may_be_stable": true, "transition_levels": [{"charges": "0/-1", "above_valence_band_eV": 2.32, "below_conduction_band_eV": 5.54}]}, "ground_state": {"method": "r²SCAN", "program": "our DFT code", "energy_above_hull_meV_per_atom": 0, "magnetic_order": "none"}, "notes_on_the_results": {"notes": ["As the Fermi level rises through the gap, the defect's charge goes from 0 to −1. (0/−1) lies 2.32 eV above the valence-band top and 5.54 eV below the conduction-band bottom. No positive state was found to be stable in the gap (but no starting structure put a second hole into the first one's distortion).", "Counting from the valence-band top, the study from r²SCAN's energies, in HSE06's gap of 5.8 eV, has (0/−1) at 1.47 eV. That puts (0/−1) 4.37 eV below HSE06's conduction-band bottom. That study's energy at a charge of 0 isn't plain r²SCAN's, whose self-interaction tends to spread a carrier. The trapped hole's energy is taken from its orbital, as calculated in the same structure without that carrier.", "At a charge of −1, it has 6 O at 2.15 Å, where Mg had 6 O at 2.11 Å. At a charge of 0, with one unpaired electron and 80% of the atoms' spin on one O, it has 6 O at 1.98 to 2.39 Å, where Mg had 6 O at 2.11 Å.", "At a charge of 0, DD-RSH-CAM leaves a force of 1.3 eV/Å, net of any in the perfect cell, on an atom, so that state might gain up to some tenths of an eV by relaxing. With self-interaction taken out, the study in r²SCAN traps a hole 1.47 eV from the valence-band top, at a charge of 0. Methods can differ by half an eV or more on such a carrier, even on one structure.", "At a charge of +1, r²SCAN's own state would be stable. It is left out, since this method can't put a further hole's energy on the same footing as the trapped first one's, so the defect may well turn positive."]}, "run_times": {"this_property": ["Our DFT code, r²SCAN DFPT permittivity and Born charges with their ground state (10 atoms, 100 k-points, further k-points of its own for the field's response): 7 s on 16 vCPUs (AMD EPYC).", "Our DFT code, RPA@r²SCAN dielectric matrix at one q-point with its ground state (10 atoms, 9 k-points, 860 empty bands, 150 eV screening cutoff): 9 s on 4 vCPUs (AMD EPYC).", "Our DFT code, DD-RSH-CAM single point (10 atoms, 4×4×4 k-mesh): 15 s on 16 vCPUs (AMD EPYC).", "Our DFT code, DD-RSH-CAM's screened stand-in single point with band energies (10 atoms, 4×4×4 k-mesh, bands at 1 k-point): 15 s on 16 vCPUs (AMD EPYC).", "Our DFT code, r²SCAN single point (10 atoms, 100 k-points): 6 s on 4 vCPUs (AMD EPYC).", "Our DFT code, HSE06 single point with band energies (10 atoms, 4×4×4 k-mesh, bands at 1 k-point): 15 s on 16 vCPUs (AMD EPYC).", "Our DFT code, r²SCAN single point with band energies (10 atoms, 200 k-points, bands at 4 k-points): 8 s on 4 vCPUs (AMD EPYC).", "Our DFT code, r²SCAN DFPT Γ-point phonons, permittivity and Born charges with their ground state (10 atoms, 100 k-points, further k-points of its own for the field's response): 16 s on 16 vCPUs (AMD EPYC).", "pydefect, finite-size charge corrections, 24 runs: 2 to 6 s each on 4 vCPUs, summing to 66 s.", "Its runs, timed or not, include those on the perfect crystal, and the semilocal search for the defect's structures."]}}